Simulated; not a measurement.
{"formula": "C9H18ClNO2", "space_group": "P2_1", "property": "refractive index and optical absorption", "method": {"name": "r²SCAN+rVV10 by independent particles, moved to HSE06's gap, without excitons, local fields, phonons or spin–orbit coupling", "program": "dft", "known_error": "In our tests on three crystals of molecules or rare-gas atoms the refractive index was 6 to 9% too high, partly because their relaxed cells are denser than the measured ones."}, "notes": ["The onsets rest on HSE06's gap, which is too narrow in such crystals, and leave out excitons, which lower a real edge and so take back much of that error, or reverse it. In our two tests, that gap lay 0.3 and 0.4 eV above the measured edge of absorption.", "Coordinates of k are in the reciprocal axes of the conventional cell.", "The remaining notes are on the crystal's structure and ground state.", "In a crystal of molecules, the gap in r²SCAN+rVV10 was typically 35 to 45% narrower than by G₀W₀ in our tests."], "values": {"refractive_index_at_long_wavelengths": 1.6, "electronic_permittivity": 2.56, "refractive_index_at_589_nm": 1.61, "refractive_index_at_589_nm_by_polarisation": {"along c": 1.58, "along b": 1.62, "perpendicular to the bc plane": 1.64}, "birefringence_at_long_wavelengths": 0.049, "birefringence_at_589_nm": 0.051, "abbe_number": 63, "onset_of_direct_absorption_at_1_per_μm_eV": 6.71, "onset_above_band_gap_eV": 0.05, "onset_of_direct_absorption_at_10_per_μm_eV": 6.78, "direct_absorption_at_589_nm_per_μm": 0, "efficiency_of_an_ideal_solar_cell_0.5_μm_thick_by_direct_absorption_percent": 0.0}, "structure": {"cell": {"a": 5.361, "b": 8.876, "c": 11.067, "beta": 102.89}, "sites": [["C", "2a", 0.036, 0, 0.0618], ["C", "2a", 0.0438, 0.9453, 0.9324], ["C", "2a", 0.1103, 0.0725, 0.8527], ["C", "2a", 0.1228, 0.0292, 0.7165], ["C", "2a", 0.1263, 0.8611, 0.6987], ["C", "2a", 0.3561, 0.1153, 0.6912], ["C", "2a", 0.3682, 0.1491, 0.905], ["C", "2a", 0.3774, 0.6446, 0.7006], ["C", "2a", 0.4219, 0.2331, 0.7936], ["H", "2a", 0.0265, 0.4119, 0.8829], ["H", "2a", 0.0383, 0.659, 0.1556], ["H", "2a", 0.0517, 0.5686, 0.3465], ["H", "2a", 0.0937, 0.5958, 0.9421], ["H", "2a", 0.1401, 0.3955, 0.1135], ["H", "2a", 0.1405, 0.254, 0.5551], ["H", "2a", 0.1865, 0.8552, 0.9392], ["H", "2a", 0.2241, 0.0369, 0.1126], ["H", "2a", 0.2598, 0.1013, 0.498], ["H", "2a", 0.2887, 0.3276, 0.77], ["H", "2a", 0.296, 0.5803, 0.7664], ["H", "2a", 0.2696, 0.6192, 0.6071], ["H", "2a", 0.3633, 0.2228, 0.9835], ["H", "2a", 0.4536, 0.2485, 0.5536], ["H", "2a", 0.3846, 0.777, 0.1952], ["H", "2a", 0.4207, 0.1208, 0.2902], ["H", "2a", 0.5155, 0.0377, 0.6947], ["H", "2a", 0.5149, 0.063, 0.9368], ["O", "2a", 0.0665, 0.2858, 0.3309], ["O", "2a", 0.362, 0.8033, 0.7246], ["N", "2a", 0.299, 0.1841, 0.5657], ["Cl", "2a", 0.195, 0.8761, 0.4148]], "relaxed_in": "r²SCAN+rVV10", "starting_structure": "a measured one from the Crystallography Open Database"}, "ground_state": {"method": "r²SCAN+rVV10", "program": "dft", "energy_above_hull_meV_per_atom": 107, "magnetic_order": "none"}, "notes_on_the_results": {"notes": ["Every transition is moved up by 1.12 eV, which makes the least direct gap 6.67 eV, as in HSE06. That is also its band gap, to within 0.02 eV.", "The transition across r²SCAN+rVV10's least direct gap, at the zone-boundary point k = (0.5, 0, −0.5), is forbidden or nearly so: its Kane energy 2|p|²/m is under 0.01 eV. The first transition at that point whose mean Kane energy is 1 eV or more lies 1.24 eV higher.", "Some polarisation reaches 1 per μm at 6.70 eV, and at 6.79 eV all of them do, a spread of 0.08 eV. The first polarisation lies nearly perpendicular to the ab plane and the last along b, 90° apart.", "Up to 14 eV, the mean ε₂, smoothed by 0.1 eV, has peaks of 0.36 at 6.9 eV, 1.9 at 7.9 eV, 1.4 at 8.6 eV and 3.5 at 12.8 eV.", "The remaining notes are on the crystal's structure and ground state.", "Its volume ends 5% smaller than in the measured structure from which it began. The calculation leaves out thermal and zero-point expansion."]}, "run_times": {"this_property": ["HSE06 single point with band energies (62 atoms, 16 k-points, bands at 6 k-points): 36 s on 16 vCPUs (AMD EPYC).", "r²SCAN+rVV10 single point with independent-particle optics (62 atoms, 32 k-points, 221 bands, k·p interpolation between the k-points): 44 s on 16 vCPUs (Intel Xeon).", "r²SCAN+rVV10 single point with independent-particle optics (62 atoms, 32 k-points, 1 k-point for the optics, 101 empty bands): 38 s on 16 vCPUs (Intel Xeon).", "Together these used 31 vCPU-minutes."]}}